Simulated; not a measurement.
{"formula": "Ba3Pt2Ag2Zn4", "space_group": "P-3m1", "property": "orbital make-up of the electronic states", "method": {"name": "r²SCAN, with Löwdin's projections of the states", "program": "our DFT code", "known_error": "In our tests on 61 crystals, our DFT code and VASP agreed within 0.05 eV on a centre and 1 point on a share nine times in ten, but another choice of orbitals often changes a share by 10 to 60% of itself, and typically moves a centre by 0.1 eV, or by 0.3 for an early metal's d and 0.7 for a metal's p."}, "notes": ["Our DFT code projects the states on free atoms' orbitals, made orthogonal by Löwdin's method, and our own script averages over energy, so counts and shares are approximate.", "A shell's centre is the mean energy of the middle 80% of its filled states, over all its element's atoms, and its marks are the means around their 10% and 90% points. Its count includes its share of the bonds, so a formally empty shell has one too.", "In our tests against measurement (in arXiv:1505.05245 and arXiv:2007.11150), r²SCAN put the d states of Zn and Cd 1.6 to 3.2 eV too high.", "Energies are from the Fermi level, and states are counted down to −12 eV, or −17 for Ba 5p and Zn 3d. A shell may have gaps between its marks, so its centre is a mean and needn't be a level. Weight in a distant band can pull a mark far out, and the centre too.", "Densities of states are of both spins, and are converged to about 5%, except beside narrow peaks and in dips. Those at the Fermi level are averaged over about 0.1 eV, so beside a steep edge they take in its tail.", "The empty d shell of Ba is projected on for the shares, and not for the counts.", "The d shell of Ba is wide enough to take in part of the neighbours' states, so its weight at the Fermi level can be too high.", "These states are calculated without spin–orbit coupling, which would split Ba 5p and Pt 5d."], "caution": "Some of these results are doubtful; see the notes after them.", "values": {"filled_shells": {"Ba 5p": {"electrons_per_atom": 6.0, "centre_eV": -13.88, "lower_mark_eV": -14.1, "upper_mark_eV": -13.7}, "Pt 5d": {"electrons_per_atom": 9.5, "centre_eV": -2.89, "lower_mark_eV": -3.9, "upper_mark_eV": -2.3}, "Ag 4d": {"electrons_per_atom": 9.9, "centre_eV": -5.16, "lower_mark_eV": -6.1, "upper_mark_eV": -4.7}, "Zn 3d": {"electrons_per_atom": 10.0, "centre_eV": -7.51, "lower_mark_eV": -7.6, "upper_mark_eV": -7.3}}, "states_at_the_fermi_level_per_eV_per_atom": 0.33, "mean_states_per_eV_per_atom_in_ranges_from_the_fermi_level": {"−1.5 to 0 eV": 0.33, "−0.3 to 0 eV": 0.3, "0 to 0.3 eV": 0.55, "0 to 1.5 eV": 0.71}, "shares_at_the_fermi_level_percent": {"Ba 5d": 36, "Pt 5d": 7, "Ag 4d": 1, "the rest": 56}, "states_at_the_fermi_level_per_eV_per_atom_of_its_element": {"Ba 5d": 0.44, "Pt 5d": 0.12, "Ag 4d": 0.022, "Zn 3d": 0.004}}, "structure": {"cell": {"a": 4.487, "c": 16.477}, "sites": [["Ba", "1a", 0, 0, 0], ["Ba", "2c", 0, 0, 0.2731], ["Pt", "2d", "1/3", "2/3", 0.137], ["Ag", "2d", "1/3", "2/3", 0.5847], ["Zn", "2d", "1/3", "2/3", 0.4259], ["Zn", "2d", "1/3", "2/3", 0.8627]], "relaxed_in": "r²SCAN", "starting_structure": "a calculated one from the Alexandria database"}, "ground_state": {"method": "r²SCAN", "program": "our DFT code", "energy_above_hull_meV_per_atom": 107, "magnetic_order": "none"}, "notes_on_the_results": {"notes": ["Within 1.5 eV of the Fermi level the density of states, per eV and atom and averaged over about 0.1 eV, is highest (1.04) at +1.40 eV. Within 1.5 eV of the Fermi level it is lowest (0.28) at −0.10 eV.", "The rest of the states lies in shells that aren't named, such as most elements' outer s, or in no orbital, as between the atoms. At the Fermi level it is so large that the named shells are a poor description. Most metals' empty p shells aren't projected on, so their neighbours' counts and shares take in part of that weight."]}, "run_times": {"this_property": ["Our DFT code, r²SCAN single point with density of states, 2 runs (11 atoms, 243 k-points, 1,156-point k-mesh for the density of states): 39 to 47 s each on 16 vCPUs (Intel Xeon).", "Of these, the runs added for the analysis of the shells (methods run: r²SCAN) used 10 vCPU-minutes.", "Of these, the runs added for the analysis of the Fermi level (methods run: r²SCAN) used 13 vCPU-minutes.", "A calculation may also rest on runs that weren't added for it."]}}